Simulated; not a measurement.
{"formula": "ScCu5Au6", "space_group": "Cmmm", "property": "orbital make-up of the electronic states", "method": {"name": "r²SCAN, with Löwdin's projections of the states", "program": "our DFT code", "known_error": "In our tests on 61 crystals, our DFT code and VASP agreed within 0.05 eV on a centre and 1 point on a share nine times in ten, but another choice of orbitals often changes a share by 10 to 60% of itself, and typically moves a centre by 0.1 eV, or by 0.3 for an early metal's d and 0.7 for a metal's p."}, "notes": ["Our DFT code projects the states on free atoms' orbitals, made orthogonal by Löwdin's method, and our own script averages over energy, so counts and shares are approximate.", "A shell's centre is the mean energy of the middle 80% of its filled states, over all its element's atoms, and its marks are the means around their 10% and 90% points. Its count includes its share of the bonds, so a formally empty shell has one too.", "Energies are from the Fermi level, and states are counted down to −12 eV, or −17 for Sc 3d. A shell may have gaps between its marks, so its centre is a mean and needn't be a level. Weight in a distant band can pull a mark far out, and the centre too.", "Densities of states are of both spins, and are converged to about 5%, except beside narrow peaks and in dips. Those at the Fermi level are averaged over about 0.1 eV, so beside a steep edge they take in its tail.", "The d shell of Sc is wide enough to take in part of the neighbours' states, so its weight in the filled states and at the Fermi level can be too high.", "These states are calculated without spin–orbit coupling, which would split Au 5d."], "caution": "Some of these results are doubtful; see the notes after them.", "values": {"filled_shells": {"Sc 3d": {"electrons_per_atom": 1.9, "centre_eV": -3.24, "lower_mark_eV": -6.4, "upper_mark_eV": -0.3}, "Cu 3d": {"electrons_per_atom": 9.8, "centre_eV": -2.58, "lower_mark_eV": -4.4, "upper_mark_eV": -1.9}, "Au 5d": {"electrons_per_atom": 9.7, "centre_eV": -5.01, "lower_mark_eV": -6.5, "upper_mark_eV": -2.7}}, "states_at_the_fermi_level_per_eV_per_atom": 0.38, "mean_states_per_eV_per_atom_in_ranges_from_the_fermi_level": {"−1.5 to 0 eV": 0.33, "−0.3 to 0 eV": 0.35, "0 to 0.3 eV": 0.37, "0 to 1.5 eV": 0.36}, "shares_at_the_fermi_level_percent": {"Sc 3d": 20, "Au 5d": 13, "Cu 3d": 12, "the rest": 54}, "states_at_the_fermi_level_per_eV_per_atom_of_its_element": {"Sc 3d": 0.92, "Cu 3d": 0.11, "Au 5d": 0.1}}, "structure": {"cell": {"a": 4.113, "b": 12.341, "c": 7.217}, "sites": [["Sc", "2a", 0, 0, 0], ["Cu", "2d", 0, 0, 0.5], ["Cu", "4i", 0, 0.3288, 0], ["Cu", "4j", 0, 0.3381, 0.5], ["Au", "4l", 0, 0.5, 0.2565], ["Au", "8n", 0, 0.1693, 0.2599]], "relaxed_in": "r²SCAN", "starting_structure": "a calculated one from the Alexandria database"}, "ground_state": {"method": "r²SCAN", "program": "our DFT code", "energy_above_hull_meV_per_atom": 74, "magnetic_order": "none"}, "notes_on_the_results": {"notes": ["Within 1.5 eV of the Fermi level the density of states, per eV and atom and averaged over about 0.1 eV, is highest (0.40) at +1.15 eV. Within 1.5 eV of the Fermi level it is lowest (0.29) at −0.90 eV.", "The rest of the states lies in shells that aren't named, such as most elements' outer s, or in no orbital, as between the atoms. At the Fermi level it is so large that the named shells are a poor description. Most metals' empty p shells aren't projected on, so their neighbours' counts and shares take in part of that weight."]}, "run_times": {"this_property": ["Our DFT code, r²SCAN single point with density of states (12 atoms, 405 k-points, 2,601-point k-mesh for the density of states): 92 s on 16 vCPUs (Intel Xeon)."]}}